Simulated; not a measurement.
{"fragment": "CH2C(C)C(C)CH2", "formula": "C6H4", "covered_by": "O*, 12 in the cell, or 11.8 a nm²", "face": "Ru(0001)", "about": "Part of a network of reactions for the thermal atomic layer deposition of Ru on itself. The slab was cut from the crystal at rev-vdW-DF2's lattice (a = 2.711, c = 4.276 Å), and is 6.4 Å thick, with its lowest 50% of atoms held. In rev-vdW-DF2's tests of this slab with Cl, CO and an adatom, a finer k-mesh than the energies' moved an energy of adsorption by up to 0.01 eV (0.5%), a wider cell (where the site was the same) by 0.01 eV (0.6%), and more held layers by 0.07 eV (3.3%), where the percentages are of those energies' mean size.", "method": "Plane-wave PAW DFT in our DFT code. rev-vdW-DF2 made the structures and vibrations, from starts that learned potentials proposed, and r²SCAN+rVV10, optB88-vdW and RPBE are single points on those structures. optB88-vdW is close kin to rev-vdW-DF2, so their agreement shows little. RPBE has no dispersion, so it binds large fragments too weakly, to the slab and to each other. A star marks what is adsorbed. Energies are electronic, with no zero-point energy unless they say so. PET-MAD ran with D3 dispersion. The slab is Ru64, with its lowest 32 atoms held, in a cell of 1.02 nm² by 25 Å, with a dipole correction. Its k-mesh is 2×2 shifted for structures and 3×3 shifted for energies, which are extrapolated from a Gaussian smearing of 0.2 eV. Each energy had a search for lower electronic states. rev-vdW-DF2's also tested for a magnet, and the other methods have spin only where it found one. In a bond or a structure the slab's atoms are marked (s) and the layer's (l), and z is from the slab's highest atom under the layer alone. Atoms count as bonded within 1.22 times the sum of their covalent radii plus 0.1 Å, and hollows of different stacking aren't told apart. Wavenumbers are with the slab held still, so by the reduced mass the stretch of a bond to one of its atoms is too low, by up to about half where that atom is much the lighter. The layer is held still too, so the stretch of a heavy atom's bond to one of its light atoms can be several times too low. The layer's copies are spectators, and whatever the equation names is added to them. Every structure has that same count, which stay whole on the slab but are arranged anew, and its energy is taken against the layer alone, as its own search arranged it, which needn't be the lowest way. What is added can squeeze the spectators into the rest of a small cell, which can cost more than on a wide face at this coverage. Only a metal atom that is added, bare or in a complex, may bond to spectators, and not if one of its ligands is their like. Any other bond to one counts as another species, and so as another step. Whether such a layer would form, or last at a process's temperature, isn't tested here.", "the_layer_alone_in_rev-vdW-DF2": {"copies_by_their_bonds": {"O to 3 Ru": 12}}, "known_errors": ["Against 9 binding energies of H, O and small molecules on Ru, Rh and Ir, derived from measurements, the mean absolute error was 0.33 eV (29% of the mean size) in rev-vdW-DF2, 0.49 (43%) in r²SCAN+rVV10, 0.33 (29%) in optB88-vdW and 0.29 (25%) in RPBE. In rev-vdW-DF2, all of them were too strong. RPBE's error is mostly that of NH₃ and two alkanes, which it binds too weakly or not at all. In rev-vdW-DF2, 7 differences between them of over 0.2 eV (0.61 on average) were 25% off, and 100% had the right sign. So rev-vdW-DF2 missed our pass mark (0.2 eV and 25%, with differences under 50% off and 85% right in sign). Trends between faces are barely tested. No measured case had a halogen, a precursor or a large ligand, or was on Mo or a compound.", "That check is of clean faces. Among spectators only two values were checked, water's binding among O on Ru and CO's barrier to burning among O on Rh (with 0.44 of a layer, against the measured 0.5), and the mean absolute error was 0.18 eV (20% of the mean size) in rev-vdW-DF2, 0.33 (37%) in r²SCAN+rVV10, 0.18 (21%) in optB88-vdW and 0.27 (30%) in RPBE. These are too few for a pass.", "A lower arrangement may exist. A fragment that is no step's reactant has seldom had such a start.", "Of 161 random states and tops on covered faces, a search twice as long from another seed found one lower by over 0.1 eV for 29 (18%), by 1.12 eV at most, and only a higher one for 25. It found one for 1 of the 2 that had none.", "In 14 random cases with no spin in the narrower cells, VASP's r²SCAN+rVV10 gave the saddles' heights over their two ends within 0.008 eV of this program's on average (1.0% of their mean size), and 0.04 eV at worst."], "search": "The learned potential PET-MAD relaxed 56 starts, and then 32 changes to the lowest. Some were set aside, as a spectator rose out of contact with the slab (14 starts); it broke up (7 starts); it bonded to a spectator (6 starts); two spectators came within bonding distance (1 start). Another learned potential relaxed the lowest again. DFT relaxed 4 of the proposed structures.", "reaction": "6 CH4(g) → CH2C(C)C(C)CH2* + 10 H2(g)", "its_energy_eV": {"covered": {"rev-vdW-DF2": 7.74, "r²SCAN+rVV10": 8.58, "optB88-vdW": 7.76, "RPBE": 9.79, "range": "2.05 eV, 24% of their mean size (0.84 eV without RPBE)", "signs": "agree"}, "clean": {"rev-vdW-DF2": 5.29, "r²SCAN+rVV10": 5.85, "optB88-vdW": 5.5, "RPBE": 7.51}}, "rise_from_the_clean_face_eV": {"rev-vdW-DF2": 2.45, "r²SCAN+rVV10": 2.73, "optB88-vdW": 2.26, "RPBE": 2.28, "range": "0.47 eV, 19% of their mean size (0.47 eV without RPBE)", "signs": "agree"}, "in_rev-vdW-DF2": {"bonded": "C to 3 Ru (×2)", "bonded_on_the_clean_face": "C to 3 Ru (×2); C to 1 Ru (×4)", "bonds_to_the_slab_Å": {"C1–Ru(s)": [2.0, 2.01, 2.02], "C7–Ru(s)": [2.0, 2.0, 2.03]}, "own_bonds_Å": {"C1–C2": 1.46, "C2–C3": 1.35, "C2–C6": 1.51, "C6–C7": 1.46, "C6–C8": 1.35}, "bader_charge_e": -0.42, "bader_charges_e": {"C1": -0.38, "C2": 0.04, "C3": 0.0, "C6": 0.04, "C7": -0.39, "C8": 0.0}, "work_function_eV": {"the_layer_alone": 6.48, "with_it": 5.36}, "wavenumbers_cm-1": "63 83 154 277 328 330 374 445 551 594 669 670 682 699 710 807 904 907 996 1015 1205 1227 1379 1400 1584 1595 3061 3063 3154 3155", "to_the_nearest_spectators_Å": ["C1–O(l) 2.65", "C7–O(l) 2.73", "C1–O(l) 2.79"], "structure_Å": "C1 0.00 0.00 1.29; C2 -0.27 0.42 2.66; C3 0.15 -0.26 3.74; H4 -0.05 0.08 4.75; H5 0.73 -1.18 3.61; C6 -1.04 1.72 2.65; C7 -1.26 2.16 1.28; C8 -1.46 2.42 3.72; H9 -1.28 2.07 4.74; H10 -1.99 3.36 3.59; Ru(s) -1.32 -0.86 0.04; Ru(s) 1.39 -0.86 0.12; Ru(s) 0.05 1.47 -0.07; Ru(s) -2.68 1.45 0.01; Ru(s) -1.32 3.79 0.11; O(l) 1.41 2.24 1.20; O(l) -2.77 -0.11 1.24; O(l) -1.27 -2.48 1.23"}, "run_times": ["a search for a fragment's layers with the learned potential PET-MAD (82 atoms): 707 s on 16 vCPUs (AMD EPYC).", "anneals by molecular dynamics, and relaxations with a learned potential, and not DFT (76 atoms): 113 s on one shared H100.", "relaxations with a learned potential, and not DFT, 2 runs (76 to 86 atoms): 1 s each on one shared H100.", "rev-vdW-DF2 relaxation of a slab in our DFT code, 8 runs (76 to 86 atoms): 34 to 276 s each on 16 vCPUs (AMD EPYC, Intel Xeon).", "rev-vdW-DF2 single point on a slab in our DFT code, with a search for lower electronic states, 4 runs (76 to 86 atoms): 18 to 287 s each on 16 vCPUs (AMD EPYC).", "a search for a fragment's poses with the learned potential PET-MAD (74 atoms): 334 s on 16 vCPUs (AMD EPYC).", "a search for a fragment's poses among spectators with the learned potential PET-MAD (86 atoms): 240 s on 16 vCPUs (AMD EPYC).", "r²SCAN+rVV10 single point on a slab in our DFT code, with a search for lower electronic states, 2 runs (76 to 86 atoms): 155 to 410 s each on 16 vCPUs (AMD EPYC, Intel Xeon).", "optB88-vdW single point on a slab in our DFT code, with a search for lower electronic states, 2 runs (76 to 86 atoms): 57 to 73 s each on 16 vCPUs (AMD EPYC).", "RPBE single point on a slab in our DFT code, with a search for lower electronic states, 2 runs (76 to 86 atoms): 37 to 62 s each on 16 vCPUs (AMD EPYC).", "rev-vdW-DF2 force constants of an adsorbate by finite differences in our DFT code, 2 runs (86 atoms): 547 to 1,258 s each on 16 vCPUs (AMD EPYC, Intel Xeon)."]}